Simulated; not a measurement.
{"property": "core-level binding energies and their shifts (XPS)", "surface": "Mo(110), with half a layer of O in threefold hollows (2×1)", "species": "NMe3 (trimethylamine), adsorbed whole. Its N is bonded to 1 Mo of the surface.", "structure_from": "r²SCAN+rVV10 in our DFT code relaxed it, after a search with a learned potential. It's the lowest structure found in which the adsorbate stays whole, and its reactions, which may lead lower, weren't searched for. In that functional it lies at -1.07 eV from the clean slab and the free adsorbate.", "series": ["Core levels after adsorption of ammonia and the methylamines on Mo(110), with half a layer of O in threefold hollows (2×1), changing the number of methyl groups", "Core levels after adsorption of NMe3 on metals with adsorbed O, changing the metal, with its usual cover of O", "Core levels after adsorption of NMe3 on the metals, nitrides and oxides that meet in selective deposition, changing the surface"], "slab": "The slab was cut from the bulk crystal, with 4 atomic layers. The lowest 2 are held at the bulk's places. Here its cell has 64 Mo, 8 O, 3 C, N and 9 H in all, on 1.12 nm², which makes 0.89 of the added species per nm². The pattern of O is borrowed from W(110).", "definition": "A binding energy is the energy that takes one electron out of that atom's core shell, with the other electrons relaxed and the nuclei held, as in the main line of an X-ray photoelectron spectrum (XPS). It counts from the Fermi level. For a shift from a gas, the clean face's work function is added. A shift is this line less the other, so that a positive one is a higher binding energy. Its initial-state part is the change in the depth of the shell's Kohn–Sham level without a hole, and its final-state part is the rest, which is negative where the hole is better screened. Satellites, multiplets and vibrations are left out.", "method": "Plane-wave PAW DFT in VASP 6.6.1, in r²SCAN, RPBE and PBEsol, all on that one structure, with a cutoff of 450 eV, real-space projectors, Gaussian smearing of 0.15 eV, a Γ-centred 3×3 mesh, and the Coulomb kernel cut off across the vacuum. The PAW files are Mo_sv, O, C, N_GW and H. Each energy is the difference of two self-consistent total energies, with and without the hole (ΔSCF). The hole is spherical and has no spin, and the rest of the core is frozen. The runs have no spin. The electron goes to the Fermi level. Our own classical correction, for a charge and its mirror image with the calculated dipole, takes out the repulsion of the hole's periodic images. Charges are Bader's, from critic2, and count the hole's own. They're only a rough guide to a shift, since a hole makes its atom's basin swell, and the border between two atoms of one element moves easily. So a species' gain of Bader electrons overstates what the hole draws from the slab, most of all where its atom is bonded to the surface. A bond here is a distance within about 0.4 Å of the sum of two covalent radii.", "scale": "The calculation gives only differences, so each functional is made to match one measured line of each element, which no shift depends on: N 1s at 405.52 eV in NH3 gas (as given by Jana and Herbert, 2023); C 1s at 290.84 eV in CH4 gas (as given by Wang and Chong, 2025); Mo 3d5/2 at 227.9 eV from the Fermi level in molybdenum (as given by the X-Ray Data Booklet).", "known_errors": "Our lab check was on faces of metals, clean and with atoms or small molecules. r²SCAN missed 19 measured shifts of the substrate's own top atoms by 0.07 eV on average, or 20% of their mean size (RPBE by 0.06 eV and PBEsol by 0.06 eV), and by 0.1 at most, and had the right sign in 15 of the 15 of 0.2 eV or more. It missed 34 binding energies by 0.20 eV on average, or 0.05% (RPBE by 0.26 eV and PBEsol by 0.27 eV), and by 0.7 at most. In a change of those from one species or surface to another it missed by 0.29 eV, or 23% of the changes' mean size. That met our own marks. It had no case like this one, with such a species on this sort of substrate, so these values' errors may be larger. On the molecules by which we chose the PAW files, r²SCAN's shifts differed on average from those of all-electron PySCF, whose whole core relaxes, by 0.04 eV for N (1%; 8 molecules; 0.02 eV in the final-state part alone), 0.05 eV for C (1%; 10 molecules; 0.03 eV in the final-state part alone) and 0.17 eV for Mo (3%; 4 molecules; 0.04 eV in the final-state part alone). In tests on Al, Cu or Ru, a line moved by 0.02 eV on average and 0.07 at most with the holes twice as far apart, at the same coverage (6 holes, in PBEsol); by 0.01 eV on average and 0.02 at most with a finer k-mesh (6 holes, in PBEsol); by 0.04 eV on average and 0.14 at most with a cutoff of 600 eV and exact projectors (6 holes, in r²SCAN). At the top of a tall species the holes' distance moved one by 0.11 eV. No thicker slab of a metal was tested. No shift of a surface species from a free molecule was checked against measurements, and such a one also has the error of the face's vacuum level. The lines are for this coverage, and include the field of the species in the other cells. In three PBEsol tests outside metals, a quarter of the coverage moved a line by 0.14 to 0.37 eV, or 14 to 27% of the species' change to the vacuum level. A line also depends on its structure: bonds 0.02 Å shorter moved one molecule's Hf 4f by 0.22 eV.", "substrate": {"about": "Its own lines are of a hole in a supercell of 64 atoms of the bulk crystal, at the slab's calculated lattice. The scales' crystals have lattices of their own, so even a pure metal's line can differ a little from the one that sets its scale.", "binding_energy_eV": {"Mo 3d5/2": {"r²SCAN": 227.9, "RPBE": 227.9, "PBEsol": 227.9}}, "clean_face's_work_function_eV": {"r²SCAN": 5.09, "RPBE": 4.9, "PBEsol": 5.16}, "work_function_with_the_species_in_r²SCAN_eV": 4.15}, "lines": [{"line": "N 1s", "atom": "N1", "which_is": "N in NMe3, bonded to 3 C, and to Mo of the surface", "atoms_like_it_with_itself": 1, "bond_lengths_ang": {"C": [1.47, 1.47, 1.48], "surface Mo": [2.64]}, "height_over_the_clean_face's_outermost_heavy_atom_ang": 1.6, "binding_energy_eV": {"r²SCAN": 399.65, "RPBE": 399.72, "PBEsol": 399.78}, "shifts": [{"from": "free NMe3's N bonded to 3 C", "eV": {"r²SCAN": 0.0, "RPBE": -0.12, "PBEsol": 0.02}, "initial-state_part_in_r²SCAN_eV": 2.54, "final-state_part_in_r²SCAN_eV": -2.54}], "in_r²SCAN": {"bader_charge_without_and_with_the_hole_e": [-1.1, -1.12], "species'_gain_of_bader_electrons_with_the_hole": 0.3, "correction_for_the_hole's_images_already_included_eV": -0.11}}, {"line": "C 1s", "atom": "C2", "which_is": "C in NMe3, bonded to 3 H and N", "atoms_like_it_with_itself": 3, "bond_lengths_ang": {"H": [1.09, 1.09, 1.1], "N": [1.47]}, "height_over_the_clean_face's_outermost_heavy_atom_ang": 2.0, "binding_energy_eV": {"r²SCAN": 285.5, "RPBE": 285.52, "PBEsol": 285.43}, "shifts": [{"from": "free NMe3's C bonded to 3 H and N", "eV": {"r²SCAN": -0.68, "RPBE": -0.8, "PBEsol": -0.7}, "initial-state_part_in_r²SCAN_eV": 1.46, "final-state_part_in_r²SCAN_eV": -2.14}], "in_r²SCAN": {"bader_charge_without_and_with_the_hole_e": [0.29, -0.8], "species'_gain_of_bader_electrons_with_the_hole": 0.28, "range_of_the_like_atoms'_initial-state_shifts_from_this_one_eV": [-0.3, 0.04], "correction_for_the_hole's_images_already_included_eV": -0.11}}, {"line": "Mo 3d5/2", "atom": "Mo3", "which_is": "surface Mo bonded to 2 O and 10 Mo, and to N of the species", "atoms_like_it_with_itself": 1, "bond_lengths_ang": {"O": [2.06, 2.07], "Mo": "2.57 to 3.31", "species N": [2.64]}, "height_over_the_clean_face's_outermost_heavy_atom_ang": -0.9, "binding_energy_eV": {"r²SCAN": 228.4, "RPBE": 228.34, "PBEsol": 228.35}, "shifts": [{"from": "the substrate's own line", "eV": {"r²SCAN": 0.51, "RPBE": 0.45, "PBEsol": 0.45}, "initial-state_part_in_r²SCAN_eV": 0.61, "final-state_part_in_r²SCAN_eV": -0.1}], "in_r²SCAN": {"bader_charge_without_and_with_the_hole_e": [0.75, 0.29], "correction_for_the_hole's_images_already_included_eV": 0.0}}], "agreement_of_the_functionals": {"shifts_whose_sign_they_agree_on": 2, "shifts_whose_sign_they_disagree_on": 0, "other_shifts_within_0.1_eV_of_zero_in_one_or_more": 1, "their_mean_span": "0.11 eV, or 28% of the shifts' mean size"}, "clean_face's_top_atoms'_binding_energies_in_r²SCAN_eV": ["Mo bonded to 2 O and 10 Mo, 1.1 Å deep: 228.29", "Mo bonded to O and 10 Mo, 1.2 Å deep: 228.05", "Mo bonded to 14 Mo, 3.4 Å deep: 228.01"], "structure": {"about": "In Å, with z along the outward normal. The atoms with lines are numbered, and the rest of the species and the slab's nearest atoms follow.", "cell_ang": [[10.891, 0.0, 0.0], [-3.63, 10.268, 0.0], [0.0, 0.0, 22.0]], "atoms": ["N1 0.00 0.00 0.00", "C2 0.50 1.34 0.36", "Mo3 -0.67 -0.16 -2.55", "C 1.01 -1.00 0.38", "C -1.21 -0.27 0.81", "H 1.46 1.53 -0.12", "H -0.23 2.09 0.04", "H 0.63 1.42 1.44", "H 0.66 -2.00 0.12", "H 1.20 -0.96 1.46", "H 1.96 -0.80 -0.13", "H -1.95 0.50 0.61", "H -0.94 -0.25 1.87", "H -1.61 -1.24 0.55", "O -2.23 0.80 -1.61", "O -1.30 -1.88 -1.60", "O 3.29 0.77 -1.61", "O 2.39 3.34 -1.61", "Mo 1.89 -0.08 -2.81", "Mo 0.17 -2.75 -2.74", "Mo -1.64 2.39 -2.74", "O 4.18 -1.80 -1.61", "Mo 0.13 1.14 -4.97", "Mo -1.67 -1.43 -4.95", "Mo 0.95 2.52 -2.80", "Mo -3.57 -0.08 -2.81", "O -0.34 -4.37 -1.61", "Mo -2.68 -2.64 -2.83", "Mo 1.03 -1.41 -4.98", "Mo -2.56 1.13 -4.94", "Mo 2.78 -2.64 -2.80", "O -3.07 3.34 -1.62"]}, "run_times": ["the ground state of a slab in VASP, in PBEsol and then RPBE and then r²SCAN (85 atoms): 2,678 s on 16 vCPUs (AMD EPYC).", "a core hole of a slab in VASP, in PBEsol and then RPBE and then r²SCAN, 3 runs (85 atoms): 3,343 to 3,426 s each on 16 vCPUs (AMD EPYC, Intel Xeon)."]}